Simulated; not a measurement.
{"formula": "NiInO3", "space_group": "Pnma", "property": "electric field gradients and quadrupole couplings", "method": {"name": "r²SCAN+U (U = 2.4 eV on Ni)", "program": "our DFT code", "known_error": "In our tests on 74 crystals, none a known magnet or with a U, 83 quadrupole couplings lay typically 10% from the measured ones, but small ones can be far off, and in four salts with nearly degenerate d orbitals Fe's Mössbauer splittings were mostly 1.6 to 3 times too large."}, "notes": ["The gradients are for atoms at rest. Vzz is the tensor's principal value of largest size. A coupling is the size of eQVzz/h, for the isotope's tabulated quadrupole moment Q (Stone, IAEA, INDC(NDS)-0833, 2021). A site's number counts its element's sites in the structure's order.", "Spin–orbit coupling is left out, which can move the gradients at and beside In. In our tests it moved some heavy elements' by next to nothing, and Bi's in Bi₂Se₃ by over half.", "The gradient at Ni is less sure than the known error says. In our repeats of gradients over 0.3 × 10²¹ V/m² that passed our other checks, our DFT code's and VASP's sizes differed by over a quarter at 17 of 48 sites of Ni and 12 of 44 of Ir, against 4% of all others.", "The gradients are those of the magnetic state, whose order, uneven filling of the orbitals or slight distortion can give a site a gradient or an asymmetry that the structure's symmetry forbids. Where it makes a site's atoms differ, the largest is given. An NQR line leaves out the hyperfine field of that order, which would split it.", "The remaining notes are on the crystal's structure and ground state.", "r²SCAN+U can choose the wrong magnetic order, or give one to a crystal that really has none."], "caution": "Some of these results are doubtful; see the notes after them.", "structure": {"cell": {"a": 5.315, "b": 7.514, "c": 5.09}, "sites": [["Ni", "4a", 0, 0, 0], ["In", "4c", 0.0649, 0.25, 0.4771], ["O", "4c", 0.4488, 0.25, 0.6222], ["O", "8d", 0.199, 0.5655, 0.6976]], "relaxed_in": "r²SCAN+U (U = 2.4 eV on Ni)", "starting_structure": "a calculated one from the Alexandria database"}, "values": {"sites": {"Ni": {"Vzz_1e21_V_per_m2": 0.55, "asymmetry": 0.72, "isotope": "61Ni", "quadrupole_coupling_size_MHz": 2.15, "highest_NQR_line_MHz": 1.17}, "In": {"Vzz_1e21_V_per_m2": -8.31, "asymmetry": 0.95, "Vzz_axis": "towards a neighbouring O", "isotope": "115In", "quadrupole_coupling_size_MHz": 155, "highest_NQR_line_MHz": 23.8}, "O1": {"Vzz_1e21_V_per_m2": 7.17, "asymmetry": 0.8, "isotope": "17O", "quadrupole_coupling_size_MHz": 4.44, "highest_NQR_line_MHz": 1.21}, "O2": {"Vzz_1e21_V_per_m2": 8.97, "asymmetry": 0.53, "isotope": "17O", "quadrupole_coupling_size_MHz": 5.55, "highest_NQR_line_MHz": 1.59}}}, "ground_state": {"method": "r²SCAN+U", "program": "our DFT code", "energy_above_hull_meV_per_atom": 68, "magnetic_order": "ferromagnetic"}, "notes_on_the_results": {"notes": ["By Löwdin's projections, In's p orbital along the axis of Vzz holds 0.42 electrons, and the two across it 0.40 each on average. These counts move charge from anions to cations, so they compare only between sites with like neighbours, and to about 0.03 electron. In our tests an imbalance of under 0.2 electron followed the gradient poorly.", "At Ni, O1 and O2, a coarser mesh of k-points may change the gradient by up to a quarter, or by 0.04 × 10²¹ V/m² where it is small.", "Where the asymmetry is near 1, Vzz's sign and axis say little.", "The remaining notes are on the crystal's structure and ground state.", "The electrons with a U may settle in several states, and this is the lowest that a search found in this cell.", "The crystal comes out as a metal with its U, which suits insulators: a U favours moments, and an order of charges or orbitals that would open a gap can be missed."]}, "run_times": {"this_property": ["Our DFT code, r²SCAN+U single point with electric field gradients, 2 runs (20 atoms, spin-polarised): 55 s (420 k-points) and 93 s (972 k-points) on 16 vCPUs (AMD EPYC).", "Our DFT code, r²SCAN+U single point (20 atoms, 420 k-points, spin-polarised): 65 s on 16 vCPUs (AMD EPYC).", "Together these used 57 vCPU-minutes."]}}